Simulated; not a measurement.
{"formula": "Na3Ce2NpS6", "space_group": "C2/m", "property": "refractive index and optical absorption", "method": {"name": "r²SCAN by independent particles, moved to HSE06's gap, without excitons, local fields, phonons or spin–orbit coupling", "program": "dft", "known_error": "We have no test on magnets, and in our tests on 54 other crystals with direct gaps over 1.2 eV, it missed the refractive index measured below the gap by 3% on average."}, "notes": ["Spin–orbit coupling, which is left out, splits a partly filled f shell, and may change the gap and this spectrum markedly.", "The onsets share the error of HSE06's gap. We have no test on such magnets, and in our tests on four magnetic dioxides of actinides HSE06 missed the measured gap by 0.3 eV on average.", "Coordinates of k are in the reciprocal axes of the conventional cell.", "The remaining notes are on the crystal's structure and ground state.", "r²SCAN leaves the 4f electron of trivalent Ce at the Fermi level, which can make an insulator a metal. A partly filled 4f shell has several states in r²SCAN, and a calculation can end in one that is up to 0.1 eV per atom above the lowest.", "A partly filled 5f shell has several states in r²SCAN, and a calculation can end in one that is up to 0.1 eV per atom above the lowest, with another gap and another ranking of the magnetic orders.", "The ground state's moments on neptunium are the spins alone, without the orbital moments that spin–orbit coupling brings. The real moments on neptunium, and their order, may be quite different, or they may vanish.", "r²SCAN puts the filled 5f levels of neptunium too high and the empty ones too low, so the real gap may be much wider than r²SCAN's.", "r²SCAN can choose the wrong magnetic order, or give one to a crystal that really has none."], "caution": "Some of these results are doubtful; see the notes after them.", "values": {"refractive_index_at_long_wavelengths": 2.22, "electronic_permittivity": 4.93, "refractive_index_at_589_nm": 2.41, "refractive_index_at_589_nm_by_polarisation": {"perpendicular to the ab plane": 2.16, "along b": 2.52, "along a": 2.52}, "birefringence_at_long_wavelengths": 0.222, "birefringence_at_589_nm": 0.361, "abbe_number": null, "onset_of_direct_absorption_at_1_per_μm_eV": 2.23, "onset_above_band_gap_eV": 0.18, "onset_of_direct_absorption_at_10_per_μm_eV": 2.89, "direct_absorption_at_589_nm_per_μm": 0, "efficiency_of_an_ideal_solar_cell_0.5_μm_thick_by_direct_absorption_percent": 15.8}, "structure": {"cell": {"a": 7.186, "b": 12.447, "c": 7.03, "beta": 109.92}, "sites": [["Na", "2a", 0, 0, 0], ["Na", "4g", 0, 0.3334, 0], ["Ce", "4h", 0, 0.1667, 0.5], ["Np", "2d", 0, 0.5, 0.5], ["S", "4i", 0.2482, 0, 0.7334], ["S", "8j", 0.2429, 0.3352, 0.7344]], "relaxed_in": "r²SCAN", "starting_structure": "a calculated one from the Alexandria database"}, "ground_state": {"method": "r²SCAN", "program": "dft", "energy_above_hull_meV_per_atom": 0, "magnetic_order": "ferromagnetic", "kind_of_order_is_decided_in_this_method": false}, "notes_on_the_results": {"notes": ["Every transition is moved up by 1.42 eV, which makes the least direct gap 2.15 eV, as in HSE06. The band gap in HSE06 is 2.05 eV, and without phonons nothing is absorbed between the two.", "The transition across r²SCAN's least direct gap, at the zone-boundary point k = (0, 1, 0), is weak: its Kane energy 2|p|²/m is 0.04 eV, as a mean over polarisations. The first transition at that point whose mean Kane energy is 1 eV or more lies 2.68 eV higher.", "Some polarisation reaches 1 per μm at 2.20 eV, and at 2.74 eV all of them do, a spread of 0.53 eV. The first polarisation lies along a and the last perpendicular to the ab plane, 90° apart.", "Up to 9 eV, the mean ε₂, smoothed by 0.1 eV, has peaks of 3.1 at 3.1 eV, 1.1 at 4.1 eV, 6.3 at 5.6 eV and 8.7 at 8.7 eV.", "The mean index rises by 0.1194 from 656 to 486 nm, for an Abbe number of 11.8, which doesn't count, since the crystal absorbs at or near those wavelengths.", "Sunlight (AM1.5G) offers 13.6 mA/cm² above the band gap of 2.05 eV, of which a film 500 nm thick on a mirror, with no reflection at its front, absorbs 9.9 by direct transitions. With only the radiative loss of a perfect absorber with that gap, a film's efficiency would be 15.8%. That is as uncertain as the absorption near the edge.", "The shift exceeds the gap that it corrects, so the strength of the absorption near the edge is uncertain. Where that absorption is strong, the index is uncertain too, even at long wavelengths. In a magnet one shift for all transitions is crude, and those within an ion's own shell, which colour many such crystals, are missing. With Np, spin–orbit coupling could lower the edge by anything from almost nothing to about 1.2 eV, and no value from this spectrum is corrected for that. If p, d or f levels of Np form a band edge, spin–orbit coupling mixes them, which can brighten a weak or forbidden transition, though not one that parity forbids, and can shrink the spread between polarisations. r²SCAN misplaces the f levels of Ce and Np, so the transitions from or to them are unreliable.", "The remaining notes are on the crystal's structure and ground state.", "The magnetic order is undecided, since the states that were compared may fill their orbitals differently."]}, "run_times": {"this_property": ["HSE06 single point with band energies, with its SCF unconverged (12 atoms, 3×3×3 k-mesh, bands at 6 k-points, spin-polarised): 51 s on 16 vCPUs (Intel Xeon).", "HSE06 single point with band energies, 2 runs (12 atoms, 3×3×3 k-mesh, bands at 6 k-points, spin-polarised): 4.4 to 6.4 min each on 16 vCPUs (Intel Xeon).", "PBEsol+U single point, 2 runs (12 atoms, 8 k-points, spin-polarised): 22 s to 1.9 min each on 4 vCPUs (Intel Xeon).", "PBEsol+U search for the lowest filling of the orbitals (12 atoms, 8 k-points, spin-polarised, light settings): 42 s on 4 vCPUs (Intel Xeon).", "r²SCAN single point with independent-particle optics, 2 runs (12 atoms, 135 k-points, spin-polarised): 1.9 min (1 k-point for the optics, 55 empty bands) and 16 min (91 empty bands, k·p interpolation between the k-points) on 16 vCPUs (Intel Xeon).", "Together these used 7.9 vCPU-hours."]}}